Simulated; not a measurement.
{"formula": "K2Hg2Br5", "space_group": "C2/m", "property": "optical response and colour of a metal", "method": {"name": "r²SCAN+rVV10", "program": "dft", "known_error": "In our tests on 21 metals, its reflectance near 633 nm missed the measured one by 4 percentage points in the median, but by 19 to 28 in copper, TiN and AuAl₂, and in an earlier test by 38 in VN."}, "notes": ["The spectrum is that of independent particles, without local fields or spin–orbit coupling. The free electrons' damping isn't calculated, but taken as 0.1 eV. The transitions between bands are smeared by 0.1 eV, and their lifetimes, which would smooth peaks and dips, are left out.", "A reflectance is a flat surface's at normal incidence, and the colour is that of its mirror reflection in daylight. They and ε are means over polarisations. The film is free-standing and has that mean ε, and the sunlight is AM1.5G. The sphere is far smaller than the wavelength, and a value for a range is a mean over photon energy. The dip is the lowest clear local minimum from 390 to 750 nm, and its place is only rough.", "The lowest plasmon is taken as the first energy at which ε₁ rises through zero with an ε₂ under 2, or under 5 if that zero is sharp. The strongest peak of energy loss can lie far higher."], "caution": "Some of these results are doubtful; see the notes after them.", "structure": {"cell": {"a": 14.918, "b": 5.623, "c": 8.201, "beta": 118.86}, "sites": [["K", "4i", 0.3877, 0, 0.7175], ["Hg", "4i", 0.1221, 0, 0.8305], ["Br", "2a", 0, 0, 0], ["Br", "4i", 0.142, 0, 0.5184], ["Br", "4i", 0.3617, 0, 0.1194]], "relaxed_in": "r²SCAN+rVV10", "starting_structure": "a calculated one from the Alexandria database"}, "values": {"unscreened_plasma_energy_of_free_electrons_eV": 2.01, "least_unscreened_plasma_energy_over_polarisations_eV": 0.07, "polarisation_of_plasmon_and_onset": "in the direction in which the crystal conducts best", "lowest_plasmon_eV": 1.65, "interband_onset_eV": 2.45, "width_of_clear_window_above_plasmon_eV": 0.8, "reflectance_percent": {"450 nm": 11, "550 nm": 7, "633 nm": 37, "650 nm": 36}, "permittivity_at_633_nm": {"ε1": 0.92, "ε2": 0.07}, "dip_in_reflectance": {"wavelength_nm": 550, "reflectance_percent": 7}, "interband_ε2": {"0.5 eV": 0.0, "0.75 eV": 0.0, "1 eV": 1.4, "1.25 eV": 11, "1.5 eV": 7.6, "2 eV": 0.0, "3 eV": 1.0, "5 eV": 1.2}, "colour_CIELAB": {"L*": 50, "a*": 36, "b*": 19, "C*": 41}, "sunlight_absorbed_by_an_opaque_piece_percent": 65, "daylight_through_a_10_nm_film_percent": 96, "width_of_hyperbolic_range_eV": 1.03, "absorption_of_a_small_sphere_in_water_um2_per_um3": {"400 to 700 nm": 11, "700 to 1350 nm": 13}, "mean_interband_ε2_from_800_to_2500_nm": 4.5}, "ground_state": {"method": "r²SCAN+rVV10", "program": "dft", "energy_above_hull_meV_per_atom": 103, "magnetic_order": "none"}, "notes_on_the_results": {"notes": ["The free electrons' plasma energy is 2.01 eV (3.5 along b, 0.2 along c and 0.1 perpendicular to the bc plane). The plasmon is given for light polarised in the direction in which the crystal conducts best. With the transitions between bands, the lowest plasmon lies at 1.65 eV, where that polarisation's ε₁ rises through zero and ε₂, with the free electrons' part, is 0.27.", "Up to 8 eV, the mean ε₂ of the transitions between bands has local peaks of 12 at 1.3 eV, 4.3 at 3.4 eV, 2.6 at 4.3 eV and 3.9 at 6.7 eV. For light polarised in the direction in which the crystal conducts best, the ε₂ of the transitions between bands first reaches 1 at 2.45 eV. It stays under 1 from the plasmon up to 2.45 eV, which is a clear window of 0.80 eV.", "At 633 nm, by axis, ε is −2.8 + 0.04i at 25° from a, 1.6 + 0.16i along b and 4.0 + 0.00i at 54° from c. Depending on the polarisation, the reflectance runs from 2 to 99%, a contrast of 97 points.", "Between 0.5 and 5 eV, a small sphere of it in water absorbs with its most prominent peak at 1.92 eV, where its cross-section for each volume is 416 μm² per μm³ and ε is −3.6 + 0.12i for the polarisation that absorbs most. The sphere's plasmon needs ε₁ near −3.5 and a small ε₂.", "From 0.3 eV, the lowest energy that is looked at, to 1.33 eV the crystal is hyperbolic: ε₁ is negative for one polarisation and positive for another, and in both larger in size than ε₂. The loss matters least at 0.96 eV, where ε is −8.8 + 1.3i along b and 3.8 + 0.01i at 57° from c. Its upper end is set by the positive ε₁, and just beyond it ε is 4.1 + 15i at 17° from c. The next widest such range is from 1.35 to 2.16 eV.", "Its free electrons move almost only along one direction. Such a metal often opens a gap by a Peierls distortion, which needs a larger cell or less symmetry than the relaxation allows."]}, "run_times": {"this_property": ["r²SCAN+rVV10 single point with independent-particle optics (9 atoms, 240 k-points, 60-point k-mesh for the optics, 128 bands, k·p interpolation between the k-points): 29 s on 16 vCPUs (Intel Xeon)."]}}